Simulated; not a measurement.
{"formula": "Pd5AgGe", "space_group": "P4/mmm", "property": "plasma frequency and Fermi velocity", "method": {"name": "r²SCAN", "program": "The DFT code and BoltzTraP2 26.3.1", "known_error": "In our tests on 28 metals, its plasma frequencies missed the measured ones by 13% in the median and were mostly too high, most of all in the magnets Fe and FeSn, at 1.7 and 2.6 times the measured."}, "notes": ["BoltzTraP2 interpolated the bands from 440 irreducible k-points. The sums over the Fermi surface are at 300 K, without spin–orbit coupling. The plasma frequency is Drude's, unscreened. All electrons are taken to have one mean free path λ, which isn't calculated. Correlations that make electrons heavier are left out."], "structure": {"cell": {"a": 4.011, "c": 6.902}, "sites": [["Pd", "1a", 0, 0, 0], ["Pd", "4i", 0, 0.5, 0.2889], ["Ag", "1c", 0.5, 0.5, 0], ["Ge", "1b", 0, 0, 0.5]], "relaxed_in": "r²SCAN", "starting_structure": "a calculated one from the Alexandria database"}, "values": {"plasma_frequency_eV": 5.17, "rms_fermi_velocity_1e5_m_per_s": 6.88, "resistivity_times_mean_free_path_1e-16_ohm_m2": 13.4, "lowest_plasma_frequency_eV": 4.73, "highest_plasma_frequency_eV": 5.38, "resistivity_times_mean_free_path_along_best_axis_1e-16_ohm_m2": 12.5, "resistivity_times_mean_free_path_along_worst_axis_1e-16_ohm_m2": 15.6}, "ground_state": {"method": "r²SCAN", "program": "dft", "energy_above_hull_meV_per_atom": 27, "magnetic_order": "none"}, "notes_on_the_results": {"notes": ["The plasma frequency is 5.38 eV in the ab plane and 4.73 along c, with a root mean square of 5.17. On their own k-mesh, these sums have 0.34 states per eV and atom at the Fermi level.", "The resistivity times λ is 12.5 × 10⁻¹⁶ Ω m² in the ab plane and 15.6 along c, with a harmonic mean of 13.4."]}, "run_times": {"this_property": ["r²SCAN single point with band energies, 2 runs (7 atoms, 384 k-points): 16 s (bands at 75 k-points) and 18 s (bands at 180 k-points) on 4 vCPUs (AMD EPYC).", "r²SCAN single point with band energies, 3 runs (7 atoms, 384 k-points): from 9 s (bands at 440 k-points) to 12 s (bands at 320 k-points) on 16 vCPUs (AMD EPYC), summing to 32 s.", "BoltzTraP2, band interpolation and Boltzmann transport, 3 runs (7 atoms, 5 bands): from 10 s (75 irreducible k-points) to 13 s (440 irreducible k-points) on 4 vCPUs (AMD EPYC), summing to 35 s.", "Together these used 13 vCPU-minutes."]}}